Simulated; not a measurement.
{"formula": "Hf3Zr3CrBi2", "space_group": "P-62m", "property": "magnetic ground state among collinear orders", "method": {"name": "r²SCAN", "program": "dft", "known_error": "On metals of V to Ni other than oxides and halides in our tests, it told rightly whether a magnet has a net moment or is an antiferromagnet in 82 of 96, made strong magnets' net moments 14% too large on average, and gave moments to 13 of 22 that have no magnetic order. Its competing phases and elements may have used any of our builds. Put on one zero, their energies agreed within 0.13 meV per atom in nine of ten, but about one magnetic run in fifty ended in another state."}, "notes": ["The moments are spins alone, and a site's is that within a sphere whose radius is about 0.4 of its atom's shortest bond.", "The values with spin–orbit coupling rest on a further run, with no atom moved and the spins started along c. All the others leave it out.", "The polarisation is averaged over about 0.1 eV.", "Moments that are too large can reverse the polarisation's sign, as they do in iron.", "r²SCAN puts the magnetic metals Cr, Fe and Co too low in energy beside many of their compounds, so one that has been made can seem unstable, most of all where that element is among its competing phases.", "In our tests r²SCAN made most magnetic metals' net moments too large, a few by over half. A weak moment can be several times too large, and even a large one may not be real."], "caution": "Some of these results are doubtful; see the notes after them.", "structure": {"cell": {"a": 7.801, "c": 3.827}, "sites": [["Hf", "3f", 0.2356, 0, 0], ["Zr", "3g", 0.608, 0, 0.5], ["Cr", "1b", 0, 0, 0.5], ["Bi", "2c", "1/3", "2/3", 0]], "relaxed_in": "r²SCAN", "starting_structure": "a calculated one from the Open Quantum Materials Database"}, "values": {"magnetic_order": "ferromagnetic", "kind_of_order_is_decided_in_this_method": false, "net_moment_μB_per_formula_unit": 2.66, "magnetisation_T": 0.15, "site_moments_μB": {"Cr": 2.54}, "spin_polarisation_at_fermi_level_percent": 21, "with_spin_orbit": {"sizes_of_spin_moments_μB": {"Cr": 2.5}, "net_spin_moment_μB_per_formula_unit": 2.62}, "without_it_on_the_same_k_points": {"sizes_of_spin_moments_μB": {"Cr": 2.51}, "net_spin_moment_μB_per_formula_unit": 2.64}, "list_of_orders": [{"order": "parallel spins", "energy_meV_per_magnetic_atom": 0}, {"order": "spins opposed in none of the Cr–Cr pairs at 3.83 Å and 2/3 at 7.80 Å", "energy_meV_per_magnetic_atom": 8.7}, {"order": "spins opposed in half of the Cr–Cr pairs at 3.83 Å and none at 7.80 Å", "energy_meV_per_magnetic_atom": 58}, {"order": "spins opposed in all of the Cr–Cr pairs at 3.83 Å and none at 7.80 Å", "energy_meV_per_magnetic_atom": 91}]}, "ground_state": {"method": "r²SCAN", "program": "dft", "energy_above_hull_meV_per_atom": 2}, "notes_on_the_results": {"notes": ["By their coarse meshes of k-points, the list's energies can be several meV off.", "The magnetic order is undecided, since the lowest states are too close to rank with confidence. One of them has opposed spins and no net moment, and the values are for another.", "This is the lowest state found from six collinear starts. The list's distances and energies, per Cr, are from rougher runs with fewer k-points, on the structure relaxed from parallel spins. With the two compared states relaxed and with the full k-points, the best other state lies 2.3 meV per Cr higher. The list leaves out further states, from +95 up."]}}